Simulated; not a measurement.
{"title": "On fluorinated bixbyite In₂O₃(111), with 3.4 F per nm², SOCl₂ hands one Cl to one In atom, and leaves with one of the surface's halogen atoms", "sort": "barrier of a ligand exchange", "process": "A model of a step in thermal atomic layer etching. Materials and reagents are varied systematically, so this pair needn't be a known or workable etch.", "equation": "F* + SOCl₂ → Cl* + SOFCl", "notation": "A star marks what is bound to the surface. Each gas is the one written molecule, though some would condense or form dimers, as those of Al and Ga do strongly.", "surface": "fluorinated bixbyite In₂O₃(111), with 3.4 F per nm². The reacting atom is one of the top In atoms, chosen for its bonds to F. It starts with 3 O and 3 F as neighbours, of which no F is terminal. Only paths that hand the ligand to that atom were searched.", "series": [{"series": "On fluorides and fluorinated surfaces, SOCl₂ hands one Cl to a metal atom, and leaves with one of the surface's halogen atoms", "what_changes": "the surface", "here": "fluorinated bixbyite In₂O₃(111), with 3.4 F per nm²"}, {"series": "On fluorinated bixbyite In₂O₃(111), with 3.4 F per nm², a reagent hands one Cl to one In atom, and leaves with one of the surface's halogen atoms", "what_changes": "the reagent", "here": "SOCl₂"}], "method": {"slab": "The slab was cut from the bulk crystal, with 3 trilayers, of which the lowest is held. Some of the top layer's O were each exchanged for two F, at places that were sought with the learned potential PET-MAD and ranked in r²SCAN+rVV10. Its back has the same ending, which is held too. For this record DFT relaxed all but the 43 held atoms of the slab's 126 (In₄₈O₆₆F₁₂), in a periodic cell of 14.32 by 14.32 Å at 120° (1.78 nm²) that is 25 Å high.", "dft": "Plane-wave PAW DFT, with a cutoff of 570 eV (around which the plane waves fade out), a 2×2 mesh of k-points shifted from Γ by 0.5 and 0.5 of a step, Gaussian smearing of 0.02 eV and a dipole correction. Each gas is one molecule in a box, at the same cutoff. Structures were converged on r²SCAN+rVV10's own forces, to 0.03 eV/Å unless a doubt says otherwise, by our optimiser, in which a learned potential only chooses the next point. Each energy is then a single point with a search for lower electronic states, magnetic ones included. The values in HSE06-D3(BJ), rev-vdW-DF2, RPBE and ωB97M-V are such single points on r²SCAN+rVV10's structures, and not those methods' own minima or saddles. RPBE has no dispersion term, so can put a state that dispersion binds, as it does a large adsorbed molecule, far too high.", "search": "Paths were searched with the potential PET-MAD (PET-MAD-S 1.6, learned from r²SCAN without spin), with D3(BJ) added. From 24 choices of reacting atoms it relaxed 193 poses with the bonds half made, tried to climb from 36 of them to saddles, and drove the bonds from 20 other starts, and found 26 paths, repeats included. The choices were of these sorts: S goes to a bridging F of the same In atom; S goes to a bridging F that isn't bonded to that In atom. 7 of the lowest paths were then tried in DFT. The record gives one that runs downhill from the gas if there is one, and otherwise the lowest, preferring those without side reactions. Each saddle has a negative curvature in DFT, and was followed down on both sides. A lower path, or another reaction altogether, may exist. Any barrier between the gas and the path's start wasn't searched for in DFT. Where a path's products lie above its saddle, it was ranked mostly by their energy in the potential. The potential also searched for deeper bound states, from about 30 starts in which the ligand had already passed. In r²SCAN+rVV10, none had a rise to the products over 0.1 eV above the path's largest.", "zero_point_terms": "They are harmonic, from the vibrations of 14 atoms at and around the reacting bonds, with all the others held.", "warnings": "The optimiser's points go through the program's interface for dynamics, which can warn of a trajectory's energy whenever the search jumps to an unrelated structure. A real change of electronic state at a given structure shows against its single point, and is then listed as a doubt."}, "known_errors": ["This sort missed our check against the temperatures at which chlorosilanes begin to exchange Cl for F on fluoride powders, which tests only an order. Over 14 cases, the path's highest point over the free reagent in r²SCAN+rVV10 put 16 of 22 like pairs (73%) in the measured order, where the mark was 75% and chance gives 50%. No other reagent or sort of surface was tested. Si(CH₃)₄, which doesn't react, lay above SiCl₄ on 5 of the 5 fluorides that have both values, where the mark was 5 of 6. No single step's measured barrier was found.", "A search with twice the effort and another seed led DFT to a highest saddle or a product over 0.1 eV lower in 8 of 28 repeated cases (by up to 1.19 eV), and to another sort of outcome in 3. On bare oxides alone, it found a lower one in 4 of 7. A finer k-mesh changed 14 cases' energies by 0.003 eV on average (0.4% of their mean size), and by at most 0.01.", "Molecules and crystals passed our check of the changes between like cases, against measured or tabulated enthalpies, which include the vibrations that these energies lack. r²SCAN+rVV10's mean errors, with their shares of the enthalpies' mean size, were 0.17 eV (5%) for 19 sublimations of halides, 0.10 eV (9%) for 13 gaseous dimers and adducts, 0.31 eV (33%) for 9 gas reactions that each exchange two to four F for Cl (half of it from InF₃ alone) and 0.33 eV (35%) for 4 reactions that form gaseous acetylacetonates. In the first two groups its values mostly lie above the enthalpies. On r²SCAN+rVV10's structures the four shares were 4, 8, 50 and 52% in HSE06-D3(BJ); 11, 10, 39 and 46% in rev-vdW-DF2; 43, 42, 41 and 53% in RPBE; 4, 5, 35 and 24% in ωB97M-V.", "Energies are electronic ones, extrapolated to no smearing, with no zero-point, thermal or entropy terms and no spin–orbit coupling. They hold for this slab and coverage, and the slab's size wasn't varied for this case."], "doubts": ["Some of these results are doubtful; see the notes after them."], "reacting_bonds": {"site_and_mechanism": "S goes to a bridging F that isn't bonded to that In atom", "bonds_to_form": ["Cl130–In102", "S127–F124"], "bonds_to_break": ["S127–Cl130"]}, "outcome": "One saddle was found on the path. The step's largest rise is from the adsorbed complex to the products apart.", "values": [{"quantity": "barrier", "definition": "The energy of the saddle less that of the adsorbed complex. The path itself starts 0.45 eV above the latter, and no barrier between those two was calculated.", "eV": {"HSE06-D3(BJ)": 1.34, "rev-vdW-DF2": 1.23, "RPBE": 1.15, "ωB97M-V": 1.41}, "zero_point_term_to_add_eV": {"r²SCAN+rVV10": 0.0}}, {"quantity": "saddle's energy from the gas", "definition": "The energy of the saddle less that of the reactants apart. It's negative where the saddle lies below the gas's level.", "eV": {"r²SCAN+rVV10": 0.36, "HSE06-D3(BJ)": 0.39, "rev-vdW-DF2": 0.51, "RPBE": 1.39, "ωB97M-V": 0.43}, "agreement": "The slab's 4 methods with dispersion agree on the sign, and span 0.15 eV, or 42% of r²SCAN+rVV10's value. RPBE, without dispersion, has the same sign as r²SCAN+rVV10.", "zero_point_term_to_add_eV": {"r²SCAN+rVV10": 0.03}}, {"quantity": "reverse barrier", "definition": "The energy of the saddle less that of the path's end.", "eV": {"r²SCAN+rVV10": 0.15, "HSE06-D3(BJ)": 0.22, "rev-vdW-DF2": 0.05, "RPBE": -0.02, "ωB97M-V": 0.28}, "agreement": "The slab's 4 methods with dispersion span 0.23 eV, or 153% of r²SCAN+rVV10's value.", "zero_point_term_to_add_eV": {"r²SCAN+rVV10": -0.02}}, {"quantity": "largest rise", "definition": "Each method's own largest rise from one state to a later one, between the reactants and the products, among the states that it calculated. In r²SCAN+rVV10 it's from the adsorbed complex to the products apart.", "eV": {"r²SCAN+rVV10": 2.0, "HSE06-D3(BJ)": 1.8, "rev-vdW-DF2": 1.79, "RPBE": 1.41, "ωB97M-V": 1.86}, "agreement": "The slab's 4 methods with dispersion span 0.21 eV, or 10% of r²SCAN+rVV10's value.", "zero_point_term_to_add_eV": {"r²SCAN+rVV10": 0.0}}, {"quantity": "adsorption energy", "definition": "The energy of the adsorbed complex less that of the reactants apart. It's negative where the gas binds, before it reacts. Only places near the reacting sites were searched.", "eV": {"HSE06-D3(BJ)": -0.95, "rev-vdW-DF2": -0.72, "RPBE": 0.24, "ωB97M-V": -0.98}, "zero_point_term_to_add_eV": {"r²SCAN+rVV10": 0.03}}, {"quantity": "reaction energy", "definition": "The energy of the products apart less that of the reactants apart. It's negative where the step releases energy. The surface after was relaxed from this path's end, and may not be in its lowest form.", "eV": {"r²SCAN+rVV10": 1.01, "HSE06-D3(BJ)": 0.85, "rev-vdW-DF2": 1.07, "RPBE": 1.25, "ωB97M-V": 0.88}, "agreement": "The slab's 4 methods with dispersion agree on the sign, and span 0.22 eV, or 22% of r²SCAN+rVV10's value. RPBE, without dispersion, has the same sign as r²SCAN+rVV10.", "zero_point_term_to_add_eV": {"r²SCAN+rVV10": 0.03}}, {"quantity": "reaction energy before anything leaves", "definition": "The energy of the path's end less that of the reactants apart.", "eV": {"r²SCAN+rVV10": 0.21, "HSE06-D3(BJ)": 0.17, "rev-vdW-DF2": 0.46, "RPBE": 1.41, "ωB97M-V": 0.15}, "agreement": "The slab's 4 methods with dispersion agree on the sign, and span 0.31 eV, or 148% of r²SCAN+rVV10's value. RPBE, without dispersion, has the same sign as r²SCAN+rVV10.", "zero_point_term_to_add_eV": {"r²SCAN+rVV10": 0.05}}, {"quantity": "desorption energy of what leaves", "definition": "The energy of the products apart less that of the path's end. It includes the surface's relaxation afterwards, and no barrier to it was searched for.", "eV": {"r²SCAN+rVV10": 0.81, "HSE06-D3(BJ)": 0.67, "rev-vdW-DF2": 0.61, "RPBE": -0.16, "ωB97M-V": 0.72}, "agreement": "The slab's 4 methods with dispersion agree on the sign, and span 0.20 eV, or 25% of r²SCAN+rVV10's value. RPBE, without dispersion, has the opposite sign to r²SCAN+rVV10.", "zero_point_term_to_add_eV": {"r²SCAN+rVV10": -0.02}}, {"quantity": "reaction energy once the surface has settled", "definition": "The same equation's energy, with the surface after in the lowest form that a separate search found for the ligand on that atom. It was relaxed by DFT, at a cutoff of 570 eV throughout, and no path to it was calculated. This record's doubts don't cover that form.", "eV": {"r²SCAN+rVV10": -0.44, "rev-vdW-DF2": -0.35, "RPBE": -0.17, "HSE06-D3(BJ)": -0.59, "ωB97M-V": -0.59}, "agreement": "The slab's 4 methods with dispersion agree on the sign, and span 0.24 eV, or 55% of r²SCAN+rVV10's value. RPBE, without dispersion, has the same sign as r²SCAN+rVV10."}], "rate_constants": {"about": "log₁₀ of rates in s⁻¹ over one saddle at one site, by harmonic transition-state theory. Each takes its method's energies, and r²SCAN+rVV10's quantum vibrations of the atoms that the zero-point terms cover, with those under 50 cm⁻¹ raised to that. The spread is that of the methods with dispersion. It isn't the whole error, since tunnelling, other paths, anharmonic motion and the other atoms' entropy are left out. None is given where a barrier is too low for the theory, or from a molecule that the method binds by under 3kT. They haven't been checked against measurements, and aren't rates of growth or etching.", "tables": [{"of": "From the gas over the saddle. It's for a free site and an ideal gas at 1 Torr, and holds while adsorbed molecules mostly desorb again. None is given where they would mostly fill the site. The products lie above this saddle, so the whole step can be far slower.", "rates": [{"celsius": 150, "log10_per_second": {"r²SCAN+rVV10": -5.0, "HSE06-D3(BJ)": -5.3, "rev-vdW-DF2": -6.8, "RPBE": -17.2, "ωB97M-V": -5.8}, "spread_in_decades": 1.8}, {"celsius": 250, "log10_per_second": {"r²SCAN+rVV10": -4.0, "HSE06-D3(BJ)": -4.2, "rev-vdW-DF2": -5.4, "RPBE": -13.9, "ωB97M-V": -4.6}, "spread_in_decades": 1.4}, {"celsius": 350, "log10_per_second": {"r²SCAN+rVV10": -3.3, "HSE06-D3(BJ)": -3.5, "rev-vdW-DF2": -4.5, "RPBE": -11.6, "ωB97M-V": -3.8}, "spread_in_decades": 1.2}]}, {"of": "From the adsorbed complex over the saddle. The molecule can desorb instead, so this doesn't rank gases by how readily they react. The products lie above this saddle, so the whole step can be far slower.", "rates": [{"celsius": 150, "log10_per_second": {"r²SCAN+rVV10": -3.8, "HSE06-D3(BJ)": -3.7, "rev-vdW-DF2": -2.4, "RPBE": null, "ωB97M-V": -4.5}, "spread_in_decades": 2.1}, {"celsius": 250, "log10_per_second": {"r²SCAN+rVV10": -0.7, "HSE06-D3(BJ)": -0.6, "rev-vdW-DF2": 0.4, "RPBE": null, "ωB97M-V": -1.3}, "spread_in_decades": 1.7}, {"celsius": 350, "log10_per_second": {"r²SCAN+rVV10": 1.4, "HSE06-D3(BJ)": 1.5, "rev-vdW-DF2": 2.4, "RPBE": null, "ωB97M-V": 0.9}, "spread_in_decades": 1.5}]}, {"of": "Backwards from the path's end over the saddle. The molecule can desorb instead, so this doesn't rank gases by how readily they react.", "rates": [{"celsius": 150, "log10_per_second": {"r²SCAN+rVV10": 10.6, "HSE06-D3(BJ)": 9.9, "rev-vdW-DF2": 11.8, "RPBE": null, "ωB97M-V": 9.1}, "spread_in_decades": 2.7}, {"celsius": 250, "log10_per_second": {"r²SCAN+rVV10": 10.9, "HSE06-D3(BJ)": 10.3, "rev-vdW-DF2": 11.9, "RPBE": null, "ωB97M-V": 9.7}, "spread_in_decades": 2.2}, {"celsius": 350, "log10_per_second": {"r²SCAN+rVV10": 11.2, "HSE06-D3(BJ)": 10.7, "rev-vdW-DF2": 12.0, "RPBE": null, "ωB97M-V": 10.2}, "spread_in_decades": 1.8}]}]}, "states": {"about": "All of these are r²SCAN+rVV10's, unless a key names another method. An atom's number is its place in the cell, and a bonded neighbour is any atom within about 1.3 times the sum of the covalent radii, which at a saddle can be a mere contact. Energies count from the surface before the step, with any arriving gas far away. An imaginary wavenumber is from DFT's curvature along a direction that the optimiser's model gave, so its size is a lower limit. Stiff vibrations are the harmonic ones above 1300 cm⁻¹, of the atoms around the reacting bonds alone. A slab's gap and edges are those of the whole thin slab at its k-points, surface states and underside included, so they aren't the material's own. Those points omit Γ, so they can overstate even the slab's gap, and serve only to compare states. Where a molecule has no bound empty level, its LUMO is a state of its box. The dipole is the whole cell's, and is positive where its positive end is on top.", "in_order": [{"state": "the surface before the step", "is": "a minimum", "bonded_neighbours_Å": {"In102": "O85 2.11, O86 2.11, O84 2.11, F122 2.22, F123 2.22, F121 2.22", "F124": "In110 2.20, In103 2.27"}, "bader_charges_e": {"In102": 2.03, "F124": -0.79}, "gap_eV": {"r²SCAN+rVV10": 1.99, "HSE06-D3(BJ)": 2.96}, "band_edges_from_the_vacuum_eV": {"r²SCAN+rVV10": {"highest_filled": -7.25, "lowest_empty": -5.26}, "HSE06-D3(BJ)": {"highest_filled": -7.94, "lowest_empty": -4.98}}, "dipole_e_Å": 0.04}, {"state": "the arriving gas", "is": "a molecule of SOCl₂", "lengths_Å": {"S127–Cl130": 2.09}, "bonded_neighbours_Å": {"S127": "O128 1.44, Cl129 2.09, Cl130 2.09", "Cl130": "S127 2.09"}, "bader_charges_e": {"S127": 1.76, "Cl130": -0.27}, "homo_lumo_gap_eV": {"r²SCAN+rVV10": 4.44, "HSE06-D3(BJ)": 5.38}}, {"state": "the adsorbed complex", "is": "a minimum off the path, the lowest that was found with the gas whole, which may lie at another site", "lengths_Å": {"S127–Cl130": 2.04, "O128–In96": 2.42, "Cl129–In97": 2.89}, "bonded_neighbours_Å": {"In96": "O112 2.09, O95 2.10, O93 2.20, O73 2.22, O90 2.24, O128 2.42", "In97": "O94 2.09, O113 2.11, O72 2.21, O95 2.22, O92 2.23, Cl129 2.89", "S127": "O128 1.46, Cl130 2.04, Cl129 2.16", "O128": "S127 1.46, In96 2.42", "Cl129": "S127 2.16, In97 2.89", "Cl130": "S127 2.04"}, "bader_charges_e": {"In96": 1.95, "In97": 1.91, "S127": 1.77, "O128": -1.27, "Cl129": -0.29, "Cl130": -0.2, "sum over the atoms from the gas": 0.0}, "gap_eV": {"r²SCAN+rVV10": 2.02, "HSE06-D3(BJ)": 2.99}, "dipole_e_Å": 0.32, "other_bonds_since_the_reactants": "In96–O128 and In97–Cl129 formed"}, {"state": "the path's start", "is": "a minimum", "energy_eV": -0.54, "lengths_Å": {"Cl130–In102": 5.19, "S127–F124": 3.03, "S127–Cl130": 2.09}, "other_bonds_since_the_reactants": "In106–Cl129 formed"}, {"state": "the saddle", "is": "a saddle", "energy_eV": 0.36, "lengths_Å": {"Cl130–In102": 2.5, "S127–F124": 1.94, "S127–Cl130": 2.81}, "angles_deg": {"S127–Cl130–In102": 98, "Cl130–S127–F124": 135}, "imaginary_wavenumber_per_cm": 54, "stiff_vibrations_per_cm": [1320], "bonded_neighbours_Å": {"In102": "O86 2.15, O84 2.17, O85 2.17, F123 2.34, F121 2.36, F122 2.45, Cl130 2.50", "F124": "S127 1.94, In110 2.24", "S127": "O128 1.42, F124 1.94, Cl129 2.06", "Cl130": "In102 2.50"}, "bader_charges_e": {"In102": 1.96, "F124": -0.65, "S127": 1.98, "Cl130": -0.54}, "gap_eV": {"r²SCAN+rVV10": 1.98, "HSE06-D3(BJ)": 2.94}, "dipole_e_Å": -0.08, "other_bonds_since_the_reactants": "In103–F124 parted"}, {"state": "the path's end", "is": "a minimum", "energy_eV": 0.21, "lengths_Å": {"Cl130–In102": 2.44, "S127–F124": 1.69, "S127–Cl130": 3.25}, "stiff_vibrations_per_cm": [1330], "bonded_neighbours_Å": {"In102": "O86 2.15, O84 2.17, O85 2.17, F121 2.33, F123 2.40, F122 2.57, Cl130 2.44", "F124": "S127 1.69, In110 2.46", "S127": "O128 1.42, F124 1.69, Cl129 2.17", "Cl130": "In102 2.44"}, "bader_charges_e": {"In102": 1.93, "F124": -0.66, "S127": 2.16, "Cl130": -0.57}, "gap_eV": {"r²SCAN+rVV10": 1.85, "HSE06-D3(BJ)": 2.73}, "dipole_e_Å": -0.13, "other_bonds_since_the_reactants": "In106–Cl129 formed, and In103–F124 parted"}, {"state": "the surface after the step", "is": "a minimum", "lengths_Å": {"Cl130–In102": 2.38}, "bonded_neighbours_Å": {"In102": "O86 2.15, O84 2.16, O85 2.18, Cl130 2.38, F121 2.42, F122 2.50, F123 2.54", "Cl130": "In102 2.38"}, "bader_charges_e": {"In102": 1.9, "Cl130": -0.57}, "gap_eV": {"r²SCAN+rVV10": 1.63, "HSE06-D3(BJ)": 2.52}, "band_edges_from_the_vacuum_eV": {"r²SCAN+rVV10": {"highest_filled": -7.13, "lowest_empty": -5.5}, "HSE06-D3(BJ)": {"highest_filled": -7.75, "lowest_empty": -5.23}}, "dipole_e_Å": -0.21}, {"state": "the leaving gas", "is": "a molecule of SOClF", "lengths_Å": {"S127–F124": 1.61}, "stiff_vibrations_per_cm": [1303], "bonded_neighbours_Å": {"F124": "S127 1.61", "S127": "O128 1.43, F124 1.61, Cl129 2.09"}, "bader_charges_e": {"F124": -0.67, "S127": 2.21}, "homo_lumo_gap_eV": {"r²SCAN+rVV10": 5.14, "HSE06-D3(BJ)": 6.18}}]}, "structures": {"about": "Positions in Å of the reacting groups and the atoms that hold them, with the vacuum along +z. The minima and saddles are r²SCAN+rVV10's. The slab is periodic in its plane, so two bonded atoms may be printed a cell apart.", "the path's start": "O84 15.99 0.96 12.30; O85 14.32 -1.91 12.28; O86 12.65 0.96 12.29; In102 14.32 0.00 13.16; In103 17.81 -6.07 13.32; In106 14.44 -6.13 13.50; In110 15.90 -3.09 13.40; F121 14.38 1.88 14.33; F122 12.66 -0.89 14.32; F123 15.90 -1.01 14.34; F124 17.29 -4.25 14.68; S127 15.07 -3.80 16.69; O128 15.79 -3.63 17.93; Cl129 14.76 -5.91 16.47; Cl130 13.09 -3.23 17.03", "the saddle": "O84 15.93 0.96 12.39; O85 14.29 -1.81 12.37; O86 12.70 0.91 12.40; In102 14.32 0.04 13.52; In103 17.86 -6.30 13.20; In106 14.46 -6.13 13.49; In110 15.83 -3.05 13.25; F121 14.35 2.26 14.32; F122 12.33 -1.15 14.30; F123 16.25 -1.06 14.25; F124 16.66 -3.61 15.26; S127 15.65 -2.41 16.40; O128 16.68 -1.88 17.22; Cl129 14.67 -3.86 17.50; Cl130 14.25 0.00 16.02", "the path's end": "O84 15.94 0.97 12.39; O85 14.27 -1.77 12.33; O86 12.71 0.91 12.41; In102 14.34 0.05 13.52; In103 17.86 -6.32 13.21; In106 14.46 -6.12 13.54; In110 15.81 -2.98 13.20; F121 14.36 2.22 14.35; F122 12.22 -1.17 14.32; F123 16.33 -1.11 14.20; F124 16.19 -3.40 15.59; S127 14.79 -3.47 16.54; O128 15.24 -3.15 17.85; Cl129 14.76 -5.64 16.45; Cl130 14.33 -0.31 15.93"}, "notes_on_the_results": {"doubts": ["The path's start lies 0.45 eV above the adsorbed complex. No path up to it was converged, so a higher saddle may lie there.", "In the adsorbed complex, from which the barrier counts, the gas is bonded to In96 and In97 and not to the reacting site. It binds there by 0.99 eV in r²SCAN+rVV10, so much of that value may be its release, and not the reaction's own barrier.", "This path leaves the surface 1.45 eV above its lowest form, so its reaction energy, and any rise to its products, overstate what the exchange has to cost."]}, "run_times": ["search for a molecule's low forms with the learned potential OrbMol-v2, 2 runs (4 atoms): 10 to 12 s each on 8 vCPUs (AMD EPYC).", "search for the step's paths with the learned potential PET-MAD and D3(BJ) (130 atoms): 4,074 s on 16 vCPUs (AMD EPYC).", "r²SCAN+rVV10 relaxation, with the learned potential PET-MAD choosing the steps, 10 runs (126 to 130 atoms): 103 to 244 s each on 16 vCPUs (AMD EPYC, Intel Xeon).", "r²SCAN+rVV10 single point, with a search for lower electronic states, 13 runs (126 to 130 atoms): 194 to 691 s each on 16 vCPUs (AMD EPYC, Intel Xeon).", "r²SCAN+rVV10 relaxation of a molecule in the DFT code, with the learned potential PET-MAD choosing the steps, 3 runs (4 atoms): 16 to 95 s each on 8 vCPUs (AMD EPYC, Intel Xeon).", "r²SCAN+rVV10 single point of a molecule in the DFT code, with a search for lower electronic states, 5 runs (4 atoms): 19 to 111 s each on 8 vCPUs (AMD EPYC, Intel Xeon).", "r²SCAN+rVV10 search for saddles and their ends in the DFT code, with the learned potential PET-MAD choosing the steps (130 atoms): 8,445 s on 16 vCPUs (Intel Xeon).", "rev-vdW-DF2 single point of a molecule in the DFT code, with a search for lower electronic states, 4 runs (4 atoms): 14 to 44 s each on 8 vCPUs (AMD EPYC, Intel Xeon).", "RPBE single point of a molecule in the DFT code, with a search for lower electronic states, 4 runs (4 atoms): 9 to 46 s each on 8 vCPUs (AMD EPYC, Intel Xeon).", "HSE06-D3(BJ) single point of a molecule in the DFT code, with a search for lower electronic states, 4 runs (4 atoms): 22 to 52 s each on 8 vCPUs (AMD EPYC, Intel Xeon).", "ωB97M-V single point of a molecule in the DFT code, with a search for lower electronic states, 4 runs (4 atoms): 43 to 231 s each on 8 vCPUs (AMD EPYC, Intel Xeon).", "rev-vdW-DF2 single point, with a search for lower electronic states, 3 runs (126 atoms): 131 to 227 s each on 16 vCPUs (AMD EPYC).", "RPBE single point, with a search for lower electronic states, 3 runs (126 atoms): 143 to 242 s each on 16 vCPUs (AMD EPYC).", "HSE06-D3(BJ) single point, with a search for lower electronic states, 2 runs (126 atoms): 31 to 32 s each on one H200.", "ωB97M-V single point, with a search for lower electronic states, 3 runs (126 atoms): 95 to 102 s each on one H200.", "rev-vdW-DF2 single points on 4 structures in the DFT code, with a search for lower electronic states (130 atoms): 724 s on 16 vCPUs (AMD EPYC).", "RPBE single points on 4 structures in the DFT code, with a search for lower electronic states (130 atoms): 853 s on 16 vCPUs (AMD EPYC).", "HSE06-D3(BJ) single points on 4 structures in the DFT code, with a search for lower electronic states (130 atoms): 144 s on one H100.", "ωB97M-V single points on 4 structures in the DFT code, with a search for lower electronic states (130 atoms): 482 s on one H100.", "r²SCAN+rVV10 force constants by finite differences in the DFT code, 5 runs (126 to 130 atoms): 1,412 to 2,512 s each on 16 vCPUs (AMD EPYC, Intel Xeon).", "r²SCAN+rVV10 force constants by finite differences in the DFT code, 2 runs (4 atoms): 74 to 194 s each on 8 vCPUs (AMD EPYC, Intel Xeon).", "search for bound states with the learned potential PET-MAD and D3(BJ) (130 atoms): 347 s on 16 vCPUs (AMD EPYC).", "search for low forms with the learned potential PET-MAD and D3(BJ) (126 atoms): 1,019 s on 16 vCPUs (AMD EPYC).", "HSE06-D3(BJ) single point, with a search for lower electronic states (126 atoms): 37 s on one H100.", "r²SCAN+rVV10 relaxation of a molecule in the DFT code, with the learned potential OrbMol-v2 choosing the steps, 2 runs (4 atoms): 31 to 32 s each on 16 vCPUs (AMD EPYC)."]}